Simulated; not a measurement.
{"formula": "C24H18N4", "space_group": "P-1", "property": "refractive index and optical absorption", "method": {"name": "r²SCAN+rVV10 by independent particles, moved to HSE06's gap, without excitons, local fields, phonons or spin–orbit coupling", "program": "dft", "known_error": "In our tests on three crystals of molecules or rare-gas atoms the refractive index was 6 to 9% too high, partly because their relaxed cells are denser than the measured ones."}, "notes": ["Local fields, which are strong in a molecule or a molecular ion, would lower the index most along its bonds, and can halve the birefringence.", "The onsets rest on HSE06's gap, which is too narrow in such crystals, and leave out excitons, which lower a real edge and so take back much of that error, or reverse it. In our two tests, that gap lay 0.3 and 0.4 eV above the measured edge of absorption.", "Coordinates of k are in the reciprocal axes of the conventional cell.", "The remaining notes are on the crystal's structure and ground state.", "In a crystal of molecules, the gap in r²SCAN+rVV10 was typically 35 to 45% narrower than by G₀W₀ in our tests."], "values": {"refractive_index_at_long_wavelengths": 1.87, "electronic_permittivity": 3.52, "refractive_index_at_589_nm": 1.96, "refractive_index_at_589_nm_by_polarisation": {"at 25° from b": 1.72, "at 28° from c": 1.97, "at 38° from a": 2.15}, "birefringence_at_long_wavelengths": 0.328, "birefringence_at_589_nm": 0.433, "abbe_number": 13, "onset_of_direct_absorption_at_1_per_μm_eV": 3.5, "onset_above_band_gap_eV": 0.31, "onset_of_direct_absorption_at_10_per_μm_eV": 3.72, "direct_absorption_at_589_nm_per_μm": 0, "efficiency_of_an_ideal_solar_cell_0.5_μm_thick_by_direct_absorption_percent": 1.2}, "structure": {"cell": {"a": 6.087, "b": 6.957, "c": 10.26, "alpha": 90.67, "beta": 91.97, "gamma": 94.43}, "sites": [["C", "2i", 0.0186, 0.2476, 0.4595], ["C", "2i", 0.0722, 0.4272, 0.2209], ["C", "2i", 0.1104, 0.7012, 0.762], ["C", "2i", 0.1394, 0.7911, 0.6417], ["C", "2i", 0.2028, 0.3727, 0.4407], ["C", "2i", 0.2297, 0.464, 0.3216], ["C", "2i", 0.284, 0.8745, 0.1041], ["C", "2i", 0.3052, 0.1694, 0.7968], ["C", "2i", 0.3355, 0.9224, 0.6217], ["C", "2i", 0.3573, 0.983, 0.2135], ["C", "2i", 0.397, 0.2763, 0.9031], ["C", "2i", 0.4307, 0.0376, 0.7359], ["H", "2i", 0.0071, 0.8225, 0.4481], ["H", "2i", 0.0934, 0.4985, 0.1282], ["H", "2i", 0.121, 0.891, 0.0606], ["H", "2i", 0.1396, 0.1918, 0.7609], ["H", "2i", 0.2328, 0.7274, 0.841], ["H", "2i", 0.2535, 0.0835, 0.2574], ["H", "2i", 0.3251, 0.4, 0.5194], ["H", "2i", 0.3064, 0.3852, 0.9497], ["H", "2i", 0.3721, 0.5642, 0.3075], ["N", "2i", 0.4014, 0.7454, 0.0464], ["N", "2i", 0.4108, 0.9334, 0.5054]], "relaxed_in": "r²SCAN+rVV10", "starting_structure": "a measured one from the Crystallography Open Database"}, "ground_state": {"method": "r²SCAN+rVV10", "program": "dft", "energy_above_hull_meV_per_atom": 236, "magnetic_order": "none"}, "notes_on_the_results": {"notes": ["Every transition is moved up by 0.99 eV, which makes the least direct gap 3.42 eV, as in HSE06. The band gap in HSE06 is 3.20 eV, and without phonons nothing is absorbed between the two.", "The transition across r²SCAN+rVV10's least direct gap, at the zone-boundary point k = (−0.5, 0.5, 0.5), is weak: its Kane energy 2|p|²/m is 0.04 eV, as a mean over polarisations. The first transition at that point whose mean Kane energy is 1 eV or more lies 0.33 eV higher.", "Some polarisation reaches 1 per μm at 3.43 eV, and at 4.40 eV all of them do, a spread of 0.97 eV. The first polarisation lies at 38° from b and the last at 11° from a, 80° apart. In between, the strongest absorption falls back to 2.0 per μm, at 3.53 eV.", "Up to 10 eV, the mean ε₂, smoothed by 0.1 eV, has peaks of 5.8 at 3.9 eV and 6.2 at 6.2 eV.", "Sunlight (AM1.5G) offers 1.1 mA/cm² above the band gap of 3.20 eV, of which a film 500 nm thick on a mirror, with no reflection at its front, absorbs 0.5 by direct transitions. With only the radiative loss of a perfect absorber with that gap, a film's efficiency would be 1.2%.", "The remaining notes are on the crystal's structure and ground state.", "Its volume ends 7% smaller than in the measured structure from which it began. The calculation leaves out thermal and zero-point expansion."]}, "run_times": {"this_property": ["HSE06 single point with band energies (46 atoms, 24 k-points, bands at 5 k-points): 20 s on 32 vCPUs (AMD EPYC).", "r²SCAN+rVV10 single point with independent-particle optics (46 atoms, 40 k-points, 175 bands, k·p interpolation between the k-points): 31 s on 16 vCPUs (AMD EPYC).", "r²SCAN+rVV10 single point with independent-particle optics (46 atoms, 40 k-points, 1 k-point for the optics, 59 empty bands): 23 s on 16 vCPUs (AMD EPYC).", "Together these used 25 vCPU-minutes."]}}